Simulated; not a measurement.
{"formula": "Ba3Sn2O7", "space_group": "I4/mmm", "property": "point defect", "of": {"defect": "K on Ba's site", "site": ["Ba", "4e", 0, 0, 0.1853]}, "method": {"name": "HSE06 supercell at one k-point, with the atoms held where r²SCAN left them after a search in PBEsol, and corrected for its size", "program": "VASP 6.6.1, with our DFT code for the band gap and the permittivities, and pydefect 0.10.1 for the correction", "known_error": "Only two deep acceptors' levels were checked, which were 0.06 and 0.13 eV deeper than measured; it binds localised holes less deeply than our study in r²SCAN, by up to 2 eV in the widest gaps."}, "notes": ["Charges from +1 to −1 were calculated, in a supercell of 108 atoms whose images lie 12.4 Å apart. There, at one mean-value k-point, away from Γ, VASP relaxed eleven defect structures with PBEsol, and then, with r²SCAN, the best at each charge that the defect held. A relaxation stops, often at its first step in the second functional, once it is predicted to gain under 4 meV more in the first or 8 meV in the second, and that gain is counted. One that runs out of steps may have up to 50 meV left. The size correction (after Kumagai and Oba) uses a static permittivity of 14.0 to 18.8 by axis. Of two sites it is on the one that is lowest at a charge of −1, by 0.28 eV in PBEsol. Its other charges were started only there, and on another site its levels may differ.", "VASP then ran HSE06 on three of the defect's structures and on the perfect cell, with the atoms held. Those are the states that were stable in r²SCAN or might become so, and the hybrid hasn't tested any other charge. The valence-band top is the perfect cell's highest level, moved by r²SCAN's step from its k-point to the true top, and the gap of 3.5 eV is HSE06's by our DFT code. These values leave out spin–orbit coupling, which hardly changes the ground state's gap.", "This K has no valence electron left to give once the defect's charge is −1, so at +1 the further holes are on the host's atoms. Only the nearest neighbours are listed, so longer bonds may be left out.", "The remaining notes are on the crystal's structure and ground state.", "The gap in r²SCAN is typically 20 to 30% too narrow, by our tests."], "caution": "Some of these results are doubtful; see the notes after them.", "structure": {"cell": {"a": 4.148, "c": 21.564}, "sites": [["Ba", "2a", 0, 0, 0], ["Ba", "4e", 0, 0, 0.1853], ["Sn", "4e", 0, 0, 0.4038], ["O", "2b", 0, 0, 0.5], ["O", "4e", 0, 0, 0.3084], ["O", "8g", 0, 0.5, 0.0952]], "relaxed_in": "r²SCAN", "starting_structure": "a calculated one from the Open Quantum Materials Database"}, "values": {"host_band_gap_eV": 3.54, "stable_charges": [1, 0, -1], "further_charges_may_be_stable": true, "transition_levels": [{"charges": "+1/0", "above_valence_band_eV": 0.37, "below_conduction_band_eV": 3.17}, {"charges": "0/-1", "above_valence_band_eV": 0.51, "below_conduction_band_eV": 3.03}]}, "ground_state": {"method": "r²SCAN", "program": "our DFT code", "energy_above_hull_meV_per_atom": 0, "magnetic_order": "none"}, "notes_on_the_results": {"notes": ["As the Fermi level rises through the gap, the defect's charge goes from +1 to 0, then −1. (+1/0) lies 0.37 eV above the valence-band top and 3.17 eV below the conduction-band bottom. (0/−1) lies 0.51 eV above the valence-band top and 3.03 eV below the conduction-band bottom.", "Counting from the valence-band top, the study from r²SCAN's energies, in the same gap, has (0/−1) at 0.77 eV. That study's energy at a charge of 0 isn't plain r²SCAN's, whose self-interaction tends to spread a carrier. The trapped hole's energy is taken from its orbital, as calculated in the same structure without that carrier.", "At a charge of −1, it has 9 O at 2.69 to 3.02 Å, where Ba had 9 O at 2.65 to 2.94 Å. At a charge of 0, with one unpaired electron and 78% of the atoms' spin on one O, it has 9 O at 2.76 to 3.03 Å, where Ba had 9 O at 2.65 to 2.94 Å. At a charge of +1, it has 9 O at 2.84 to 3.13 Å and 2 Sn at 3.45 Å, where Ba had 9 O at 2.65 to 2.94 Å and 2 Sn at 3.51 Å, and one O atom has moved 1.0 Å off its site, and two O have formed a bond of 1.57 Å.", "At a charge of +1, HSE06 leaves a force of 0.8 eV/Å, net of any in the perfect cell, on an atom, so that state might gain up to some tenths of an eV by relaxing. With self-interaction taken out, the study in r²SCAN traps a hole 0.77 eV from the valence-band top, at a charge of 0. Methods can differ by half an eV or more on such a carrier, even on one structure.", "No starting structure put a second hole into the first one's distortion, so a state with two may lie lower than any here, which would deepen its level or add one.", "The charge 0 is stable by only 0.07 eV, which is within this method's error, so it may not be stable at all. In the study in r²SCAN, the last hole at a charge of +1 is bound hardly more deeply, if at all, than one that traps itself in the perfect crystal, which gains 0.39 eV with its self-interaction avoided. So it may belong or pass to the host, and that charge may not be stable. HSE06 often makes so wide a gap too narrow, by a few tenths of an eV or, in the widest, by over 2 eV, so levels may lie further from one edge or both than is given, and one just inside the true gap may be missed."]}, "run_times": {"this_property": ["Our DFT code, r²SCAN single point (12 atoms, 64 k-points): 6 s on 4 vCPUs (Intel Xeon 6975P-C).", "Our DFT code, HSE06 single point with band energies (12 atoms, 64 k-points, bands at 1 k-point): 16 min on 16 vCPUs (Intel Xeon).", "Our DFT code, r²SCAN single point with band energies (12 atoms, 147 k-points, bands at 4 k-points): 6 s on 4 vCPUs (AMD EPYC).", "Our DFT code, r²SCAN DFPT Γ-point phonons, permittivity and Born charges with their ground state (12 atoms, 100 k-points, further k-points of its own for the field's response): 27 s on 16 vCPUs (AMD EPYC).", "pydefect, finite-size charge corrections, 20 runs: 2 to 4 s each on 4 vCPUs, summing to 46 s.", "Its runs, timed or not, include those on the perfect crystal, and the semilocal search for the defect's structures."]}}